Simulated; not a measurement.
{"material": "amorphous SiO₂/largely crystalline HfO₂ with an oxide layer of 50% Cs and 50% Sc", "family": "dipole layers between amorphous silica and largely crystalline hafnia", "design": {"dopant": "Cs", "codopant": "Sc", "share": 50}, "added_cations_1e14_per_cm2": {"Cs": 3.63, "Sc": 3.63}, "method": "Learned potentials made this structure. NEP89 quenched the two films, and PET-MAD relaxed them, and then, with every mass set to 25 u, melted the middle of the stack at 5000 K, held it at 3200 K for 4.5 ps, cooled it to 1400 K in 9 ps and then to 100 K, and relaxed it. r²SCAN at 500 eV (PAW, Γ point, dipole correction) then relaxed it for up to 12 steps, towards 0.12 eV/Å. Atoms tagged 0 stayed where the potentials put them, and those tagged 2 moved as one body. The undoped stacks' and crystalline oxides' values were calculated beforehand in the DFT code, with the same PAW files. A threshold shift is the vacuum step of a blank, which is the same stack with a layer of HfO₂, less this stack's.", "check_against_measurements": "This method missed its check: for six elements, differences between mean shifts were 0.32 V off, where 0.25 was allowed and predicting no change gives 0.44. That supports a large change's direction, and not its size. The other quantities are unchecked. No measured shift was compared for Cs. Measured with Sc alone, in other stacks: −0.05 V for a whole film of its oxide, with fixed charge taken out (Adachi et al., ECS Transactions 11(4), 157, 2007).", "limits": "There is no silicon channel, gate metal or fixed charge, and the layer was put at the interface by hand. The potentials have no explicit long-range electrostatics. PET-MAD's energies favour large dipoles more than r²SCAN's do, so it probably exaggerates differences between layers. The slab's free faces can set its gap. The melt's height is fixed by an assumed volume for each oxide, which the added thickness mostly repeats.", "note": "This is one small glass. Its step scatters from glass to glass by 0.6 to 1.2 V, depending on the layer, so only the mean of many is a prediction. A state's shares are as the DFT code divides it among the atoms, and another division would give other shares.", "zero_of_the_shifts": "The blank only adds HfO₂ to HfO₂, which should shift nothing, yet its vacuum step lies 0.26 ± 0.05 V from that of the stack with no layer, for an unknown cause. So the zero of these shifts is unsure by about that much, and those from the blank were mostly more negative than the measured ones.", "threshold_shift_of_all_cells_V": {"mean": -1.004, "standard_error": 0.094, "cells": 127, "mean_from_the_stack_with_no_layer": -0.738}, "r2SCAN": {"vacuum_step_hafnia_less_silica_eV": 0.383, "slab_gap_eV": 3.373, "highest_filled_state_shares": {"O": 0.95, "Si": 0.0, "Hf": 0.05, "Sc": 0.0, "Cs": 0.0}, "lowest_empty_state_shares": {"O": 0.63, "Si": 0.35, "Hf": 0.0, "Sc": 0.0, "Cs": 0.01}, "threshold_shift_V": -2.079, "largest_force_left_eV_per_angstrom": 0.091, "dopants": {"Cs": {"effective_coordination_number": 6.37, "oxygen_bond_angstrom": 3.061, "share_of_its_oxygens_on_Si": 0.37, "share_of_its_oxygens_on_Hf": 0.63}, "Sc": {"effective_coordination_number": 4.54, "oxygen_bond_angstrom": 2.036, "share_of_its_oxygens_on_Si": 0.21, "share_of_its_oxygens_on_Hf": 0.79}}, "Si_O_Si_bridges": 46, "oxygens_on_one_Si": 4, "O_O_bonds": 0}, "structure_from_the_learned_potentials": {"cell_angstrom": [10.5, 10.5, 30.0], "elements": "O O O O O Si Si O O O O O O O Si O O Si O O O Si Si Si Si O O Si O O O Si O Si O O O O O O O Si O O O Si O Si O O Si Si O O Si O Si O O Si Si O O O Si O Si O O Si O Si O O O O Hf Hf O Hf Hf O O O O O O O O Hf O O Hf Hf O Hf O Hf Hf O O O Hf O Hf Hf O Hf O Hf O O O O Hf O Hf Hf O Hf O Hf O Hf O O O O O O O O O O O O O O O Hf Hf Hf O O Sc Sc Cs O O O Sc O Cs Cs O Cs O Sc O O", "tags": "0001000011000001111000010111010011111001001001101011111011010011100111102112122122111112222121222111112112221121221212221112111222121122212121121111111111111111", "positions_angstrom": [[8.595, 2.858, 5.4], [7.49, 2.323, 7.71], [4.572, 2.184, 7.995], [5.835, 4.538, 11.664], [8.938, 7.068, 8.652], [7.246, 3.088, 6.301], [4.482, 1.883, 6.405], [7.182, 4.684, 6.584], [8.111, 3.322, 11.795], [5.003, 0.154, 9.541], [0.291, 10.341, 8.065], [3.583, 8.041, 5.948], [9.866, 8.601, 6.358], [5.073, 6.066, 6.512], [10.054, 2.414, 6.002], [0.736, 7.236, 11.554], [10.466, 4.688, 11.573], [4.944, 1.771, 9.492], [3.818, 2.346, 10.554], [5.875, 2.416, 5.721], [7.478, 7.368, 6.55], [3.532, 6.531, 6.552], [8.811, 2.454, 8.632], [4.851, 8.033, 12.059], [6.568, 6.095, 7.087], [8.566, 4.143, 9.103], [2.667, 10.058, 10.564], [3.956, 2.355, 12.183], [2.935, 6.519, 8.073], [2.536, 5.224, 10.623], [10.207, 0.818, 5.664], [3.209, 9.513, 6.536], [3.681, 3.808, 12.902], [10.462, 8.675, 11.758], [1.103, 9.622, 12.548], [3.002, 1.121, 12.73], [9.044, 1.192, 9.608], [2.65, 5.409, 5.738], [6.499, 6.269, 8.708], [6.34, 2.422, 10.039], [4.184, 0.282, 6.16], [2.167, 3.931, 6.28], [0.75, 5.832, 9.241], [8.343, 9.506, 8.177], [10.048, 2.59, 7.612], [8.079, 5.766, 9.261], [6.381, 8.353, 12.504], [9.527, 10.202, 9.074], [8.204, 5.919, 10.866], [0.786, 3.398, 5.576], [4.875, 4.999, 12.915], [2.636, 10.089, 12.178], [10.017, 9.39, 10.381], [4.537, 8.25, 10.439], [0.923, 5.782, 10.836], [2.064, 4.099, 7.914], [3.857, 9.497, 9.6], [3.778, 9.089, 12.777], [1.741, 9.798, 5.94], [8.846, 4.827, 11.891], [8.673, 8.107, 7.382], [3.147, 9.31, 8.138], [5.705, 4.908, 14.313], [7.711, 7.815, 14.751], [7.707, 8.847, 13.444], [3.262, 2.797, 5.875], [2.335, 5.307, 8.985], [4.431, 6.528, 12.559], [7.671, 10.348, 13.872], [6.528, 3.075, 11.514], [9.156, 8.48, 12.668], [0.245, 10.005, 6.474], [3.817, 2.682, 24.533], [7.507, 2.532, 20.799], [4.513, 5.119, 18.483], [1.375, 2.682, 24.594], [9.105, 0.965, 20.402], [2.524, 4.431, 24.168], [9.025, 7.931, 22.579], [0.706, 9.119, 18.424], [10.436, 6.18, 23.069], [9.065, 9.686, 24.53], [4.968, 6.285, 20.89], [2.578, 6.55, 19.762], [10.301, 0.433, 18.671], [4.772, 7.949, 18.747], [4.818, 3.052, 20.539], [9.065, 2.685, 24.532], [6.623, 2.683, 24.587], [2.524, 0.931, 24.167], [6.304, 0.933, 22.768], [7.165, 4.419, 19.032], [7.77, 4.432, 24.161], [3.686, 4.689, 20.418], [1.375, 9.679, 24.592], [10.438, 2.683, 23.063], [9.027, 0.939, 22.576], [3.107, 6.868, 17.587], [6.239, 2.528, 19.166], [10.205, 7.515, 18.987], [10.091, 2.681, 20.953], [8.107, 1.726, 18.585], [2.524, 7.93, 24.169], [8.809, 5.145, 16.096], [0.739, 5.523, 19.276], [5.186, 6.183, 23.059], [6.3, 4.433, 22.77], [7.771, 7.932, 24.161], [6.538, 6.28, 16.918], [8.434, 3.613, 17.244], [3.777, 0.933, 22.582], [9.73, 9.114, 16.805], [6.624, 6.184, 24.585], [3.817, 9.685, 24.539], [8.876, 7.922, 20.493], [3.776, 7.937, 22.582], [3.596, 8.184, 20.523], [7.774, 0.933, 24.159], [1.052, 0.932, 22.778], [10.44, 9.68, 23.063], [10.196, 6.061, 20.99], [8.618, 4.259, 20.581], [10.122, 9.617, 20.948], [5.186, 2.683, 23.06], [7.731, 9.869, 20.261], [7.675, 6.195, 20.696], [1.917, 4.073, 19.956], [1.05, 4.434, 22.782], [1.377, 6.18, 24.6], [3.82, 6.183, 24.536], [7.48, 7.846, 18.84], [6.625, 9.684, 24.587], [9.682, 4.298, 18.787], [5.072, 9.511, 20.872], [9.022, 4.439, 22.577], [3.773, 4.437, 22.579], [9.065, 6.182, 24.541], [5.335, 0.845, 18.634], [1.052, 7.927, 22.78], [6.139, 9.611, 19.089], [5.186, 9.684, 23.064], [6.265, 6.253, 19.17], [2.179, 9.289, 19.832], [6.302, 7.934, 22.77], [8.007, 8.103, 16.842], [7.529, 5.818, 14.828], [5.331, 0.708, 15.335], [9.208, 2.16, 16.177], [5.58, 2.102, 12.477], [3.752, 6.095, 15.947], [8.899, 0.485, 17.154], [6.363, 3.202, 17.011], [9.938, 1.623, 13.485], [2.512, 1.519, 19.115], [8.7, 5.343, 13.363], [0.757, 6.714, 14.82], [1.465, 5.795, 17.471], [5.204, 4.894, 16.48], [2.137, 8.55, 17.163], [7.134, 9.813, 17.184]]}, "structure_after_r2SCAN": {"cell_angstrom": [10.5, 10.5, 30.0], "elements": "O O O O O Si Si O O O O O O O Si O O Si O O O Si Si Si Si O O Si O O O Si O Si O O O O O O O Si O O O Si O Si O O Si Si O O Si O Si O O Si Si O O O Si O Si O O Si O Si O O O O Hf Hf O Hf Hf O O O O O O O O Hf O O Hf Hf O Hf O Hf Hf O O O Hf O Hf Hf O Hf O Hf O O O O Hf O Hf Hf O Hf O Hf O Hf O O O O O O O O O O O O O O O Hf Hf Hf O O Sc Sc Cs O O O Sc O Cs Cs O Cs O Sc O O", "tags": "0001000011000001111000010111010011111001001001101011111011010011100111102112122122111112222121222111112112221121221212221112111222121122212121121111111111111111", "positions_angstrom": [[8.595, 2.858, 5.4], [7.49, 2.323, 7.71], [4.572, 2.184, 7.995], [5.735, 4.545, 11.675], [8.938, 7.068, 8.652], [7.246, 3.088, 6.301], [4.482, 1.883, 6.405], [7.182, 4.684, 6.584], [8.031, 3.333, 11.79], [4.963, 0.151, 9.563], [0.291, 10.341, 8.065], [3.583, 8.041, 5.948], [9.866, 8.601, 6.358], [5.073, 6.066, 6.512], [10.054, 2.414, 6.002], [0.653, 7.238, 11.525], [10.399, 4.704, 11.58], [4.898, 1.767, 9.505], [3.741, 2.337, 10.523], [5.875, 2.416, 5.721], [7.478, 7.368, 6.55], [3.532, 6.531, 6.552], [8.811, 2.454, 8.632], [4.752, 8.008, 12.038], [6.568, 6.095, 7.087], [8.566, 4.143, 9.085], [2.599, 10.056, 10.546], [3.86, 2.344, 12.156], [2.935, 6.519, 8.073], [2.494, 5.23, 10.624], [10.207, 0.818, 5.664], [3.209, 9.513, 6.536], [3.538, 3.793, 12.846], [10.371, 8.667, 11.773], [1.018, 9.619, 12.537], [2.91, 1.112, 12.701], [9.044, 1.192, 9.596], [2.65, 5.409, 5.738], [6.499, 6.269, 8.708], [6.279, 2.445, 10.043], [4.184, 0.282, 6.16], [2.167, 3.931, 6.28], [0.734, 5.826, 9.218], [8.343, 9.506, 8.177], [10.048, 2.59, 7.612], [8.076, 5.761, 9.262], [6.288, 8.28, 12.456], [9.527, 10.202, 9.074], [8.166, 5.912, 10.858], [0.786, 3.398, 5.576], [4.716, 4.993, 12.889], [2.548, 10.079, 12.163], [9.971, 9.379, 10.377], [4.463, 8.23, 10.416], [0.869, 5.78, 10.825], [2.064, 4.099, 7.914], [3.811, 9.5, 9.615], [3.696, 9.082, 12.745], [1.741, 9.798, 5.94], [8.774, 4.834, 11.922], [8.673, 8.107, 7.382], [3.147, 9.31, 8.138], [5.466, 4.916, 14.319], [7.53, 7.809, 14.736], [7.569, 8.824, 13.43], [3.262, 2.797, 5.875], [2.335, 5.307, 8.985], [4.28, 6.516, 12.512], [7.474, 10.336, 13.796], [6.445, 3.091, 11.528], [9.053, 8.48, 12.667], [0.245, 10.005, 6.474], [3.31, 2.702, 24.567], [7.04, 2.547, 20.797], [4.125, 5.124, 18.477], [0.869, 2.701, 24.627], [8.629, 0.982, 20.423], [2.018, 4.451, 24.202], [8.518, 7.95, 22.613], [0.27, 9.118, 18.378], [9.93, 6.2, 23.103], [8.559, 9.706, 24.563], [4.505, 6.298, 20.913], [2.165, 6.497, 19.761], [9.866, 0.426, 18.705], [4.339, 7.939, 18.752], [4.386, 3.077, 20.577], [8.558, 2.705, 24.565], [6.117, 2.703, 24.62], [2.017, 0.951, 24.2], [5.798, 0.953, 22.802], [6.735, 4.435, 19.037], [7.264, 4.452, 24.194], [3.227, 4.685, 20.425], [0.869, 9.699, 24.626], [9.932, 2.702, 23.097], [8.521, 0.959, 22.609], [2.681, 6.866, 17.601], [5.769, 2.555, 19.171], [9.743, 7.539, 18.974], [9.617, 2.695, 20.984], [7.653, 1.752, 18.594], [2.018, 7.95, 24.203], [8.482, 5.093, 16.113], [0.301, 5.529, 19.287], [4.68, 6.203, 23.093], [5.794, 4.453, 22.803], [7.265, 7.952, 24.195], [6.212, 6.319, 16.88], [8.016, 3.601, 17.292], [3.27, 0.953, 22.615], [9.304, 9.14, 16.797], [6.118, 6.203, 24.618], [3.311, 9.705, 24.572], [8.437, 7.945, 20.513], [3.269, 7.957, 22.616], [3.165, 8.133, 20.553], [7.267, 0.953, 24.192], [0.546, 0.952, 22.811], [9.933, 9.7, 23.096], [9.737, 6.088, 20.996], [8.161, 4.271, 20.611], [9.638, 9.635, 20.982], [4.68, 2.702, 23.094], [7.245, 9.909, 20.276], [7.21, 6.212, 20.734], [1.474, 4.059, 19.934], [0.544, 4.453, 22.816], [0.871, 6.2, 24.633], [3.314, 6.203, 24.569], [7.031, 7.87, 18.886], [6.119, 9.704, 24.621], [9.239, 4.313, 18.82], [4.558, 9.538, 20.875], [8.515, 4.459, 22.61], [3.267, 4.457, 22.613], [8.559, 6.202, 24.574], [4.867, 0.87, 18.646], [0.546, 7.947, 22.814], [5.663, 9.631, 19.109], [4.68, 9.704, 23.097], [5.837, 6.266, 19.219], [1.698, 9.131, 19.822], [5.796, 7.954, 22.804], [7.602, 8.096, 16.896], [7.287, 5.813, 14.836], [5.084, 0.764, 15.346], [8.756, 2.146, 16.192], [5.482, 2.109, 12.461], [3.367, 6.112, 15.958], [8.465, 0.487, 17.2], [5.951, 3.233, 17.007], [9.77, 1.58, 13.637], [2.042, 1.338, 19.987], [8.542, 5.349, 13.378], [0.435, 6.708, 14.846], [1.02, 5.817, 17.478], [4.852, 4.947, 16.488], [1.718, 8.541, 17.129], [6.699, 9.8, 17.206]]}, "run_times": ["melt and quench of 2 cells with the learned potential PET-MAD, 64 runs (160 atoms): 2,066 to 4,854 s each on 4 vCPUs (AMD EPYC, Intel Xeon).", "r²SCAN relaxation, 127 runs (160 atoms): 124 to 1,353 s each on 16 vCPUs (AMD EPYC, Intel Xeon).", "HSE06 single point, 4 runs (160 atoms): 469 to 1,361 s each on 16 vCPUs (AMD EPYC, Intel Xeon)."]}